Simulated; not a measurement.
{"subject": "A step of wet etching: the Si–N bond of Si(NH₂)₂F–NHSiH₃, attacked in water by HF, with 4 further water molecules", "context": "The cluster is a free molecule that stands for one site of silicon nitride, with no lattice to hold it. The etchant is met in dilute HF. Clusters and etchants are crossed systematically, so this needn't be a workable etch, and one step's rate isn't a film's etch rate.", "cluster_smiles": "N[Si:1](N)(F)[NH:2][SiH3]", "etchant_smiles": "[FH:3]", "numbered_atoms": "1 is the centre, 2 leaves it, and 3 or an atom like it attacks. Protons on N, O, S and halogens are free to move, so the names are of the starting forms.", "total_charge": 0, "method": {"search": "A learned potential (OrbMol-v2), with a correction for the solvent that we fitted to DFT, searched at random for the complexes, intermediates and saddles, with protons passing directly or by way of the other molecules. It kept only paths on which the named etchant breaks the named bond, though a water may bind the centre too, and which leave the cluster's other bonds whole. So an attack by another of the molecules, on another bond or on a capping group may be faster. Most of that search ran on a quicker network that we taught to copy the potential, which then refined the lowest. All structures are closed shells, so no path by way of radicals, or of the solid's own electrons and holes, was searched.", "structures_and_vibrations": "B3LYP-D4 in PySCF, in a C-PCM continuum of water with SMD's radii (but at least 2 Å for metals), then converged the lowest candidates, followed each saddle downhill to both its ends by relaxations in short steps, and gave the vibrations, by differences of its forces. Its basis is def2-SVP on H to F, and def2-TZVP on heavier atoms without the main groups' f functions, with diffuse functions on N, chalcogens and halogens. Every structure, vibration and energy here is from DFT or beyond. ", "energies": "Final energies are single points by PySCF, in the def2-TZVPD basis with density fitting, in SMD's continuum of water at 25 °C, with SMD18's radii for Br and I and at least 2 Å for each metal. Elements past Kr have def2's scalar-relativistic core potentials, and there is no other relativity, no spin–orbit coupling and no counterpoise correction. The second continuum is C-PCM, with 1.2 times the van der Waals radii (1.32 Å for H, and at least 2.4 Å for metals) and no surface tensions. The values in a vacuum are on the same structures. There most ions with two or more negative charges don't bind their last electrons, which only the basis holds in. CCSD(T) is a composite estimate of its basis limit in a vacuum, with ωB97M-V's solvation energy added: Hartree–Fock in quadruple zeta, MP2's correlation extrapolated from triple and quadruple zeta (both by PySCF), and Psi4's DLPNO-CCSD(T) less its local MP2 in triple zeta, with its normal cut-offs, but for a tight one on pairs and looser ones on triples. The bases are jun-cc-pV(n+d)Z for H, B to F and Al to Cl, cc-pwCVnZ for the d block, and aug-cc-pwCVnZ less its highest diffuse shell for the heavier p block, with core potentials from Cu on. The d block's outer cores and the heavier p block's d shells are correlated, and other cores are frozen. On 14 small reactions of ours, the local approximation was 0.014 eV (0.6% of their mean size) from canonical CCSD(T) on average, and at most 0.04 eV (3%), and bound every complex a little too weakly.", "charges_and_bond_orders": "Charges, Wiberg's bond orders (both in intrinsic atomic orbitals) and frontier levels are ωB97M-V's in SMD. Atoms are numbered by their lines in that point's own structure, and angles are in degrees.", "free_energies": "A free energy adds to each method's energy the zero-point and thermal terms of a rigid rotor and harmonic oscillator, with Grimme's free-rotor entropy for soft modes, at 1 mol/L. Each state is the lowest arrangement that was found for it, with no symmetry number or entropy of conformers, so values are for one bond. Changes of conformer and of hydrogen bonds, the moves of protons away from an intermediate's centre or within the reactants' and products' complexes, and a metal's uptake of water are all taken to be fast.", "barriers_and_rates": "The barrier is the largest rise in free energy along the path, from the separate reactants, their complex, or any intermediate that is reached before that rise's top. B3LYP-D4, with estimated thermal terms, judges which minima off the path are so reached. But where such a minimum seemed deep enough to raise the barrier, and its way in lay within about 30 kJ/mol of that top, ωB97M-V at 25 °C settles it for all methods. Every method's barrier is along the path that is lowest by ωB97M-V, which needn't be its own lowest. Rates are Eyring's, with no tunnelling or recrossing. The continuum is that of pure water at 25 °C at every temperature, which is a rough stand-in for a hot or concentrated bath, and its own entropy is counted in the energy. Bringing molecules together costs a gas's entropy here, so a barrier from the separate reactants probably grows too fast with temperature, by roughly 15 kJ/mol in 100 K, and these rates give no reliable activation energy."}, "known_errors": "These calculations missed their check against measurements, in every method. On 31 measured rates of molecules in water, ωB97M-V's barriers are 13 kJ/mol (17%) off on average, which is over a hundredfold in rate. It orders 49 of 53 clearly different pairs of molecules' rates rightly, but its differences are about as far off as the measured ones are large. Against 19 etch rates of Si, Ge and their compounds, each taken as one site's barrier, it's 27 kJ/mol (30%) off, and orders only 16 of 21 clear pairs rightly, so it doesn't predict selectivities. Its 22 activation energies are 30 kJ/mol (51%) too low on average. No molecule tested an oxidation, fluoride's attack on Si, or any bond of Si or Ge but Si–O, and nothing tested HfO₂, ZrO₂, a low-k film or any III–V compound but AlN. For Si–N bonds, ωB97M-V's barriers are 38 kJ/mol (40%) too low on average against six etch rates of silicon nitride, and they wrongly make it faster than silica in dilute HF. In our own tests, three new searches in place of the one, with an earlier and less thorough way of following them up, moved 102 barriers by 4 kJ/mol (6%) on average, 13 of them by over 10, and by at most 26. Converging and vibrating the structures again in a triple-zeta basis on every atom moved 21 smaller cases' barriers by 1.2 kJ/mol (1.4%) on average, and by at most 4. The forces leave out the grid's response. Adding it, on a finer grid, moved 34 structures' free energies by 0.3 kJ/mol on average (0.4% of a typical barrier), and by at most 3.", "separate_reactants": {"about": "The zero of every level is the cluster alone at 1 mol/L, and the etchant together with its waters at 1 mol/L, each in the continuum.", "cluster": {"centre": "Si2", "centre's_charge": 1.85, "centre's_neighbours": [{"atoms": "Si2–N5", "group": "NH(Si), which leaves", "length_ang": 1.715, "bond_order": 0.76, "charge": -1.21, "hydrogen_bonds_accepted": 0}, {"atoms": "Si2–N1", "group": "NH₂", "length_ang": 1.704, "bond_order": 0.82, "charge": -1.06, "hydrogen_bonds_accepted": 0, "angle_from_the_leaving_atom": 121}, {"atoms": "Si2–N3", "group": "NH₂", "length_ang": 1.691, "bond_order": 0.86, "charge": -1.05, "hydrogen_bonds_accepted": 0, "angle_from_the_leaving_atom": 106}, {"atoms": "Si2–F4", "group": "F", "length_ang": 1.635, "bond_order": 0.59, "charge": -0.6, "hydrogen_bonds_accepted": 0, "angle_from_the_leaving_atom": 104}], "highest_filled_eV": -9.524, "lowest_empty_eV": 0.815}, "etchant_with_its_waters": {"molecules": "HF + 4 H₂O", "highest_filled_eV": -11.544, "imaginary_modes_counted_as_real_per_cm": ["13i"]}}, "mechanism": "associative: the centre takes a new group, and the bond breaks afterwards", "lowest_path_found": [{"point": "the reactants' complex", "molecules": "Si₂H₉N₃F⁺ + F⁻ + 4 H₂O", "free_energy_at_25_C_kJ_per_mol": {"ωB97M-V": 15.1, "PBE0-D3(BJ)": 9.8, "r²SCAN-D4": 9.4, "LC-ωPBE-D3(BJ)": 13.5, "ωB97M-V in C-PCM": 20.7}, "energy_without_thermal_terms_by_ωB97M-V_kJ_per_mol": -50.4, "centre": "Si2", "centre's_charge": 1.89, "centre's_neighbours": [{"atoms": "Si2–N5", "group": "NH(Si), which leaves", "length_ang": 1.681, "bond_order": 0.86, "charge": -1.2, "hydrogen_bonds_accepted": 0}, {"atoms": "Si2–N1", "group": "NH₃", "length_ang": 1.807, "bond_order": 0.58, "charge": -0.84, "hydrogen_bonds_accepted": 0, "angle_from_the_leaving_atom": 106}, {"atoms": "Si2–N3", "group": "NH₂", "length_ang": 1.676, "bond_order": 0.89, "charge": -1.05, "hydrogen_bonds_accepted": 0, "angle_from_the_leaving_atom": 113}, {"atoms": "Si2–F4", "group": "F", "length_ang": 1.615, "bond_order": 0.63, "charge": -0.58, "hydrogen_bonds_accepted": 0, "angle_from_the_leaving_atom": 115}]}, {"point": "saddle 1", "what": "Between the two ends of its descents, Si2–F7 forms.", "unstable_mode_per_cm": "88i", "that_mode_mostly_changes": ["Si2–F7"], "free_energy_at_25_C_kJ_per_mol": {"ωB97M-V": 19.8, "PBE0-D3(BJ)": 21.4, "r²SCAN-D4": 14.9, "LC-ωPBE-D3(BJ)": 20.4, "ωB97M-V in C-PCM": 31.6}, "energy_without_thermal_terms_by_ωB97M-V_kJ_per_mol": -43.9, "centre": "Si2", "centre's_charge": 1.89, "centre's_neighbours": [{"atoms": "Si2–N5", "group": "NH(Si), which leaves", "length_ang": 1.687, "bond_order": 0.83, "charge": -1.2, "hydrogen_bonds_accepted": 0}, {"atoms": "Si2–N1", "group": "NH₃", "length_ang": 1.831, "bond_order": 0.55, "charge": -0.81, "hydrogen_bonds_accepted": 0, "angle_from_the_leaving_atom": 111}, {"atoms": "Si2–N3", "group": "NH₂", "length_ang": 1.677, "bond_order": 0.89, "charge": -1.05, "hydrogen_bonds_accepted": 0, "angle_from_the_leaving_atom": 120}, {"atoms": "Si2–F4", "group": "F", "length_ang": 1.621, "bond_order": 0.61, "charge": -0.59, "hydrogen_bonds_accepted": 0, "angle_from_the_leaving_atom": 106}, {"atoms": "Si2–F7", "group": "F", "length_ang": 2.751, "bond_order": 0.07, "charge": -0.67, "hydrogen_bonds_accepted": 3, "angle_from_the_leaving_atom": 73}]}, {"point": "intermediate 1", "what": "an adduct", "molecules": "Si₂H₉N₃F₂ + 4 H₂O", "free_energy_at_25_C_kJ_per_mol": {"ωB97M-V": -46.5, "PBE0-D3(BJ)": -42.1, "r²SCAN-D4": -49.8, "LC-ωPBE-D3(BJ)": -42.9, "ωB97M-V in C-PCM": -41.7}, "energy_without_thermal_terms_by_ωB97M-V_kJ_per_mol": -129.6, "centre": "Si2", "centre's_charge": 1.86, "centre's_neighbours": [{"atoms": "Si2–N5", "group": "NH(Si), which leaves", "length_ang": 1.724, "bond_order": 0.77, "charge": -1.19, "hydrogen_bonds_accepted": 0}, {"atoms": "Si2–N1", "group": "NH₃", "length_ang": 1.974, "bond_order": 0.44, "charge": -0.78, "hydrogen_bonds_accepted": 0, "angle_from_the_leaving_atom": 90}, {"atoms": "Si2–N3", "group": "NH₂", "length_ang": 1.74, "bond_order": 0.75, "charge": -1.01, "hydrogen_bonds_accepted": 1, "angle_from_the_leaving_atom": 124}, {"atoms": "Si2–F4", "group": "F", "length_ang": 1.708, "bond_order": 0.49, "charge": -0.64, "hydrogen_bonds_accepted": 0, "angle_from_the_leaving_atom": 91}, {"atoms": "Si2–F7", "group": "F", "length_ang": 1.652, "bond_order": 0.57, "charge": -0.61, "hydrogen_bonds_accepted": 0, "angle_from_the_leaving_atom": 118}]}, {"point": "saddle 2", "what": "Between the two ends of its descents, Si2–O10 forms.", "unstable_mode_per_cm": "100i", "that_mode_mostly_changes": ["Si2–O10"], "free_energy_at_25_C_kJ_per_mol": {"ωB97M-V": 7.9, "PBE0-D3(BJ)": 17.3, "r²SCAN-D4": 4.5, "LC-ωPBE-D3(BJ)": 14.1, "ωB97M-V in C-PCM": 15.4}, "energy_without_thermal_terms_by_ωB97M-V_kJ_per_mol": -71.1, "centre": "Si2", "centre's_charge": 1.84, "centre's_neighbours": [{"atoms": "Si2–N5", "group": "NH(Si), which leaves", "length_ang": 1.758, "bond_order": 0.69, "charge": -1.21, "hydrogen_bonds_accepted": 0}, {"atoms": "Si2–N1", "group": "NH₃", "length_ang": 1.952, "bond_order": 0.47, "charge": -0.74, "hydrogen_bonds_accepted": 0, "angle_from_the_leaving_atom": 95}, {"atoms": "Si2–N3", "group": "NH₂", "length_ang": 1.788, "bond_order": 0.69, "charge": -0.98, "hydrogen_bonds_accepted": 1, "angle_from_the_leaving_atom": 107}, {"atoms": "Si2–F4", "group": "F", "length_ang": 1.684, "bond_order": 0.52, "charge": -0.64, "hydrogen_bonds_accepted": 0, "angle_from_the_leaving_atom": 98}, {"atoms": "Si2–F7", "group": "F", "length_ang": 1.712, "bond_order": 0.48, "charge": -0.6, "hydrogen_bonds_accepted": 1, "angle_from_the_leaving_atom": 94}, {"atoms": "Si2–O10", "group": "OH₂", "length_ang": 2.369, "bond_order": 0.2, "charge": -0.76, "hydrogen_bonds_accepted": 0, "angle_from_the_leaving_atom": 169}]}, {"point": "intermediate 2", "what": "an adduct", "molecules": "Si₂H₁₁N₃OF₂ + 3 H₂O", "free_energy_at_25_C_kJ_per_mol": {"ωB97M-V": 1.5, "PBE0-D3(BJ)": 10.1, "r²SCAN-D4": -4.2, "LC-ωPBE-D3(BJ)": 6.2, "ωB97M-V in C-PCM": 5.8}, "energy_without_thermal_terms_by_ωB97M-V_kJ_per_mol": -79.3, "centre": "Si2", "centre's_charge": 1.81, "centre's_neighbours": [{"atoms": "Si2–N5", "group": "NH(Si), which leaves", "length_ang": 1.779, "bond_order": 0.67, "charge": -1.19, "hydrogen_bonds_accepted": 0}, {"atoms": "Si2–N1", "group": "NH₃", "length_ang": 1.968, "bond_order": 0.43, "charge": -0.76, "hydrogen_bonds_accepted": 0, "angle_from_the_leaving_atom": 94}, {"atoms": "Si2–N3", "group": "NH₂", "length_ang": 1.811, "bond_order": 0.65, "charge": -0.99, "hydrogen_bonds_accepted": 1, "angle_from_the_leaving_atom": 99}, {"atoms": "Si2–F4", "group": "F", "length_ang": 1.725, "bond_order": 0.48, "charge": -0.61, "hydrogen_bonds_accepted": 1, "angle_from_the_leaving_atom": 98}, {"atoms": "Si2–F7", "group": "F", "length_ang": 1.71, "bond_order": 0.49, "charge": -0.63, "hydrogen_bonds_accepted": 0, "angle_from_the_leaving_atom": 91}, {"atoms": "Si2–O10", "group": "OH₂", "length_ang": 2.006, "bond_order": 0.35, "charge": -0.71, "hydrogen_bonds_accepted": 0, "angle_from_the_leaving_atom": 171}]}, {"point": "saddle 3", "what": "Between the two ends of its descents, H14 moves from O10 to O8 and H22 moves from O8 to N3.", "unstable_mode_per_cm": "1022i", "that_mode_mostly_changes": ["N3–H22", "O8–H22"], "free_energy_at_25_C_kJ_per_mol": {"ωB97M-V": 9.5, "PBE0-D3(BJ)": 6.3, "r²SCAN-D4": -9.8, "LC-ωPBE-D3(BJ)": 4.7, "ωB97M-V in C-PCM": 20.2}, "energy_without_thermal_terms_by_ωB97M-V_kJ_per_mol": -70.5, "centre": "Si2", "centre's_charge": 1.83, "centre's_neighbours": [{"atoms": "Si2–N5", "group": "NH(Si), which leaves", "length_ang": 1.822, "bond_order": 0.61, "charge": -1.17, "hydrogen_bonds_accepted": 1}, {"atoms": "Si2–N1", "group": "NH₃", "length_ang": 1.968, "bond_order": 0.44, "charge": -0.74, "hydrogen_bonds_accepted": 0, "angle_from_the_leaving_atom": 91}, {"atoms": "Si2–N3", "group": "NH₂", "length_ang": 1.852, "bond_order": 0.59, "charge": -0.89, "hydrogen_bonds_accepted": 1, "angle_from_the_leaving_atom": 95}, {"atoms": "Si2–F4", "group": "F", "length_ang": 1.712, "bond_order": 0.5, "charge": -0.65, "hydrogen_bonds_accepted": 0, "angle_from_the_leaving_atom": 175}, {"atoms": "Si2–F7", "group": "F", "length_ang": 1.706, "bond_order": 0.49, "charge": -0.64, "hydrogen_bonds_accepted": 0, "angle_from_the_leaving_atom": 92}, {"atoms": "Si2–O10", "group": "OH₂", "length_ang": 1.889, "bond_order": 0.42, "charge": -0.73, "hydrogen_bonds_accepted": 0, "angle_from_the_leaving_atom": 91}], "other_changing_bonds": [{"atoms": "N3–H22", "length_ang": 1.331, "bond_order": 0.41}, {"atoms": "O8–H14", "length_ang": 1.532, "bond_order": 0.2}, {"atoms": "O8–H22", "length_ang": 1.19, "bond_order": 0.46}, {"atoms": "O10–H14", "length_ang": 1.031, "bond_order": 0.64}]}, {"point": "intermediate 3", "what": "an adduct", "molecules": "Si₂H₁₁N₃OF₂ + 3 H₂O", "free_energy_at_25_C_kJ_per_mol": {"ωB97M-V": -80.1, "PBE0-D3(BJ)": -69.9, "r²SCAN-D4": -82.7, "LC-ωPBE-D3(BJ)": -79.4, "ωB97M-V in C-PCM": -73.7}, "energy_without_thermal_terms_by_ωB97M-V_kJ_per_mol": -163.6, "centre": "Si2", "centre's_charge": 1.84, "centre's_neighbours": [{"atoms": "Si2–N5", "group": "NH(Si), which leaves", "length_ang": 1.782, "bond_order": 0.65, "charge": -1.2, "hydrogen_bonds_accepted": 0}, {"atoms": "Si2–N1", "group": "NH₃", "length_ang": 1.954, "bond_order": 0.45, "charge": -0.76, "hydrogen_bonds_accepted": 0, "angle_from_the_leaving_atom": 95}, {"atoms": "Si2–N3", "group": "NH₃", "length_ang": 1.966, "bond_order": 0.44, "charge": -0.75, "hydrogen_bonds_accepted": 0, "angle_from_the_leaving_atom": 93}, {"atoms": "Si2–F4", "group": "F", "length_ang": 1.725, "bond_order": 0.49, "charge": -0.65, "hydrogen_bonds_accepted": 0, "angle_from_the_leaving_atom": 179}, {"atoms": "Si2–F7", "group": "F", "length_ang": 1.718, "bond_order": 0.48, "charge": -0.64, "hydrogen_bonds_accepted": 0, "angle_from_the_leaving_atom": 90}, {"atoms": "Si2–O10", "group": "OH", "length_ang": 1.762, "bond_order": 0.55, "charge": -0.86, "hydrogen_bonds_accepted": 2, "angle_from_the_leaving_atom": 91}]}, {"point": "saddle 4", "what": "Between the two ends of its descents, H26 moves from O11 to N5.", "unstable_mode_per_cm": "681i", "that_mode_mostly_changes": ["O11–H26", "N5–H26"], "free_energy_at_25_C_kJ_per_mol": {"ωB97M-V": -42.8, "PBE0-D3(BJ)": -43.1, "r²SCAN-D4": -59.0, "LC-ωPBE-D3(BJ)": -48.6, "ωB97M-V in C-PCM": -33.3}, "energy_without_thermal_terms_by_ωB97M-V_kJ_per_mol": -121.4, "note": "By ωB97M-V, with the thermal terms, it lies under a neighbouring minimum, and so is no barrier from that side.", "centre": "Si2", "centre's_charge": 1.85, "centre's_neighbours": [{"atoms": "Si2–N5", "group": "NH₂(Si), which leaves", "length_ang": 1.91, "bond_order": 0.51, "charge": -1.03, "hydrogen_bonds_accepted": 0}, {"atoms": "Si2–N1", "group": "NH₃", "length_ang": 1.931, "bond_order": 0.47, "charge": -0.77, "hydrogen_bonds_accepted": 0, "angle_from_the_leaving_atom": 92}, {"atoms": "Si2–N3", "group": "NH₃", "length_ang": 1.95, "bond_order": 0.46, "charge": -0.75, "hydrogen_bonds_accepted": 0, "angle_from_the_leaving_atom": 91}, {"atoms": "Si2–F4", "group": "F", "length_ang": 1.697, "bond_order": 0.51, "charge": -0.65, "hydrogen_bonds_accepted": 0, "angle_from_the_leaving_atom": 176}, {"atoms": "Si2–F7", "group": "F", "length_ang": 1.719, "bond_order": 0.48, "charge": -0.63, "hydrogen_bonds_accepted": 0, "angle_from_the_leaving_atom": 87}, {"atoms": "Si2–O10", "group": "OH", "length_ang": 1.715, "bond_order": 0.62, "charge": -0.92, "hydrogen_bonds_accepted": 1, "angle_from_the_leaving_atom": 92}], "other_changing_bonds": [{"atoms": "N5–H26", "length_ang": 1.202, "bond_order": 0.53}, {"atoms": "O11–H26", "length_ang": 1.336, "bond_order": 0.33}]}, {"point": "intermediate 4", "what": "an adduct", "molecules": "Si₂H₁₂N₃OF₂⁺ + OH⁻ + 2 H₂O", "free_energy_at_25_C_kJ_per_mol": {"ωB97M-V": -39.0, "PBE0-D3(BJ)": -35.5, "r²SCAN-D4": -51.8, "LC-ωPBE-D3(BJ)": -42.0, "ωB97M-V in C-PCM": -26.0}, "energy_without_thermal_terms_by_ωB97M-V_kJ_per_mol": -131.9, "centre": "Si2", "centre's_charge": 1.85, "centre's_neighbours": [{"atoms": "Si2–N5", "group": "NH₂(Si), which leaves", "length_ang": 1.939, "bond_order": 0.47, "charge": -0.93, "hydrogen_bonds_accepted": 0}, {"atoms": "Si2–N1", "group": "NH₃", "length_ang": 1.95, "bond_order": 0.46, "charge": -0.76, "hydrogen_bonds_accepted": 0, "angle_from_the_leaving_atom": 175}, {"atoms": "Si2–N3", "group": "NH₃", "length_ang": 1.91, "bond_order": 0.5, "charge": -0.79, "hydrogen_bonds_accepted": 0, "angle_from_the_leaving_atom": 92}, {"atoms": "Si2–F4", "group": "F", "length_ang": 1.699, "bond_order": 0.51, "charge": -0.62, "hydrogen_bonds_accepted": 0, "angle_from_the_leaving_atom": 90}, {"atoms": "Si2–F7", "group": "F", "length_ang": 1.696, "bond_order": 0.51, "charge": -0.64, "hydrogen_bonds_accepted": 0, "angle_from_the_leaving_atom": 88}, {"atoms": "Si2–O10", "group": "OH", "length_ang": 1.724, "bond_order": 0.61, "charge": -0.92, "hydrogen_bonds_accepted": 1, "angle_from_the_leaving_atom": 93}]}, {"point": "saddle 5", "what": "Between the two ends of its descents, H25 moves from O10 to O9.", "unstable_mode_per_cm": "813i", "that_mode_mostly_changes": ["O9–H25", "O10–H25"], "free_energy_at_25_C_kJ_per_mol": {"ωB97M-V": -33.1, "PBE0-D3(BJ)": -32.3, "r²SCAN-D4": -50.2, "LC-ωPBE-D3(BJ)": -38.0, "ωB97M-V in C-PCM": -20.4}, "energy_without_thermal_terms_by_ωB97M-V_kJ_per_mol": -109.2, "centre": "Si2", "centre's_charge": 1.84, "centre's_neighbours": [{"atoms": "Si2–N5", "group": "NH₂(Si), which leaves", "length_ang": 2.005, "bond_order": 0.42, "charge": -0.94, "hydrogen_bonds_accepted": 0}, {"atoms": "Si2–N1", "group": "NH₃", "length_ang": 1.945, "bond_order": 0.46, "charge": -0.75, "hydrogen_bonds_accepted": 0, "angle_from_the_leaving_atom": 91}, {"atoms": "Si2–N3", "group": "NH₃", "length_ang": 1.948, "bond_order": 0.46, "charge": -0.75, "hydrogen_bonds_accepted": 0, "angle_from_the_leaving_atom": 91}, {"atoms": "Si2–F4", "group": "F", "length_ang": 1.697, "bond_order": 0.51, "charge": -0.65, "hydrogen_bonds_accepted": 0, "angle_from_the_leaving_atom": 173}, {"atoms": "Si2–F7", "group": "F", "length_ang": 1.725, "bond_order": 0.48, "charge": -0.63, "hydrogen_bonds_accepted": 0, "angle_from_the_leaving_atom": 84}, {"atoms": "Si2–O10", "group": "OH", "length_ang": 1.659, "bond_order": 0.73, "charge": -1.02, "hydrogen_bonds_accepted": 1, "angle_from_the_leaving_atom": 91}], "other_changing_bonds": [{"atoms": "O9–H25", "length_ang": 1.24, "bond_order": 0.41}, {"atoms": "O10–H25", "length_ang": 1.185, "bond_order": 0.45}], "other_imaginary_modes_counted_as_real_per_cm": ["14i"]}, {"point": "intermediate 5", "what": "an adduct", "molecules": "Si₂H₁₁N₃OF₂ + 3 H₂O", "free_energy_at_25_C_kJ_per_mol": {"ωB97M-V": -43.6, "PBE0-D3(BJ)": -39.0, "r²SCAN-D4": -54.6, "LC-ωPBE-D3(BJ)": -48.2, "ωB97M-V in C-PCM": -25.3}, "energy_without_thermal_terms_by_ωB97M-V_kJ_per_mol": -123.4, "centre": "Si2", "centre's_charge": 1.84, "centre's_neighbours": [{"atoms": "Si2–N5", "group": "NH₂(Si), which leaves", "length_ang": 2.043, "bond_order": 0.39, "charge": -0.93, "hydrogen_bonds_accepted": 0}, {"atoms": "Si2–N1", "group": "NH₃", "length_ang": 1.954, "bond_order": 0.45, "charge": -0.75, "hydrogen_bonds_accepted": 0, "angle_from_the_leaving_atom": 89}, {"atoms": "Si2–N3", "group": "NH₃", "length_ang": 1.954, "bond_order": 0.45, "charge": -0.76, "hydrogen_bonds_accepted": 0, "angle_from_the_leaving_atom": 89}, {"atoms": "Si2–F4", "group": "F", "length_ang": 1.725, "bond_order": 0.48, "charge": -0.63, "hydrogen_bonds_accepted": 0, "angle_from_the_leaving_atom": 84}, {"atoms": "Si2–F7", "group": "F", "length_ang": 1.698, "bond_order": 0.52, "charge": -0.64, "hydrogen_bonds_accepted": 0, "angle_from_the_leaving_atom": 172}, {"atoms": "Si2–O10", "group": "O", "length_ang": 1.644, "bond_order": 0.77, "charge": -1.05, "hydrogen_bonds_accepted": 3, "angle_from_the_leaving_atom": 90}], "imaginary_modes_counted_as_real_per_cm": ["19i"]}, {"point": "saddle 6", "what": "Between the two ends of its descents, Si2–N5 breaks.", "unstable_mode_per_cm": "76i", "that_mode_mostly_changes": ["Si2–N5"], "free_energy_at_25_C_kJ_per_mol": {"ωB97M-V": -36.1, "PBE0-D3(BJ)": -28.4, "r²SCAN-D4": -45.0, "LC-ωPBE-D3(BJ)": -34.9, "ωB97M-V in C-PCM": -20.1}, "energy_without_thermal_terms_by_ωB97M-V_kJ_per_mol": -110.2, "centre": "Si2", "centre's_charge": 1.87, "centre's_neighbours": [{"atoms": "Si2–N5", "group": "NH₂(Si), which leaves", "length_ang": 2.62, "bond_order": 0.15, "charge": -0.99, "hydrogen_bonds_accepted": 0}, {"atoms": "Si2–N1", "group": "NH₃", "length_ang": 1.927, "bond_order": 0.48, "charge": -0.76, "hydrogen_bonds_accepted": 0, "angle_from_the_leaving_atom": 79}, {"atoms": "Si2–N3", "group": "NH₃", "length_ang": 1.926, "bond_order": 0.47, "charge": -0.75, "hydrogen_bonds_accepted": 0, "angle_from_the_leaving_atom": 82}, {"atoms": "Si2–F4", "group": "F", "length_ang": 1.675, "bond_order": 0.53, "charge": -0.62, "hydrogen_bonds_accepted": 0, "angle_from_the_leaving_atom": 77}, {"atoms": "Si2–F7", "group": "F", "length_ang": 1.673, "bond_order": 0.53, "charge": -0.63, "hydrogen_bonds_accepted": 0, "angle_from_the_leaving_atom": 75}, {"atoms": "Si2–O10", "group": "O", "length_ang": 1.608, "bond_order": 0.86, "charge": -1.05, "hydrogen_bonds_accepted": 3, "angle_from_the_leaving_atom": 179}]}, {"point": "the products' complex", "molecules": "SiH₆N₂OF₂ + SiH₅N + 3 H₂O", "free_energy_at_25_C_kJ_per_mol": {"ωB97M-V": -73.5, "PBE0-D3(BJ)": -70.3, "r²SCAN-D4": -81.2, "LC-ωPBE-D3(BJ)": -69.2, "ωB97M-V in C-PCM": -67.7}, "energy_without_thermal_terms_by_ωB97M-V_kJ_per_mol": -153.2, "centre": "Si2", "centre's_charge": 1.91, "centre's_neighbours": [{"atoms": "Si2–N5", "group": "NH₂(Si), which leaves", "length_ang": 3.848, "bond_order": 0, "charge": -1.01, "hydrogen_bonds_accepted": 1}, {"atoms": "Si2–N1", "group": "NH₂", "length_ang": 1.727, "bond_order": 0.77, "charge": -1.03, "hydrogen_bonds_accepted": 1}, {"atoms": "Si2–N3", "group": "NH₃", "length_ang": 1.984, "bond_order": 0.41, "charge": -0.77, "hydrogen_bonds_accepted": 0}, {"atoms": "Si2–F4", "group": "F", "length_ang": 1.691, "bond_order": 0.52, "charge": -0.64, "hydrogen_bonds_accepted": 0}, {"atoms": "Si2–F7", "group": "F", "length_ang": 1.647, "bond_order": 0.58, "charge": -0.61, "hydrogen_bonds_accepted": 0}, {"atoms": "Si2–O10", "group": "OH", "length_ang": 1.658, "bond_order": 0.72, "charge": -0.91, "hydrogen_bonds_accepted": 1}]}], "another_path": {"mechanism": "associative: the centre takes a new group, and the bond breaks afterwards", "points": ["the reactants' complex", "saddle 1", "intermediate 1", {"point": "saddle 7", "what": "Between the two ends of its descents, H24 moves from O10 to O9 and H25 moves from N1 to O10.", "unstable_mode_per_cm": "728i", "that_mode_mostly_changes": ["O10–H24", "O9–H24"], "free_energy_at_25_C_kJ_per_mol": {"ωB97M-V": 20.6, "PBE0-D3(BJ)": 11.8, "r²SCAN-D4": 0.1, "LC-ωPBE-D3(BJ)": 19.1, "ωB97M-V in C-PCM": 26.7}, "energy_without_thermal_terms_by_ωB97M-V_kJ_per_mol": -49.4, "note": "By ωB97M-V, with the thermal terms, it lies under a neighbouring minimum, and so is no barrier from that side.", "centre": "Si2", "centre's_charge": 1.84, "centre's_neighbours": [{"atoms": "Si2–N5", "group": "NH(Si), which leaves", "length_ang": 1.739, "bond_order": 0.74, "charge": -1.19, "hydrogen_bonds_accepted": 0}, {"atoms": "Si2–N1", "group": "NH₂", "length_ang": 1.783, "bond_order": 0.67, "charge": -0.96, "hydrogen_bonds_accepted": 1, "angle_from_the_leaving_atom": 119}, {"atoms": "Si2–N3", "group": "NH₂", "length_ang": 1.76, "bond_order": 0.73, "charge": -1.0, "hydrogen_bonds_accepted": 1, "angle_from_the_leaving_atom": 121}, {"atoms": "Si2–F4", "group": "F", "length_ang": 1.725, "bond_order": 0.48, "charge": -0.67, "hydrogen_bonds_accepted": 0, "angle_from_the_leaving_atom": 93}, {"atoms": "Si2–F7", "group": "F", "length_ang": 1.784, "bond_order": 0.41, "charge": -0.62, "hydrogen_bonds_accepted": 1, "angle_from_the_leaving_atom": 89}], "other_changing_bonds": [{"atoms": "N1–H25", "length_ang": 1.507, "bond_order": 0.26}, {"atoms": "O9–H24", "length_ang": 1.198, "bond_order": 0.43}, {"atoms": "O10–H24", "length_ang": 1.219, "bond_order": 0.41}, {"atoms": "O10–H25", "length_ang": 1.079, "bond_order": 0.58}]}, {"point": "intermediate 6", "what": "an adduct", "molecules": "Si₂H₈N₃F₂⁻ + H₃O⁺ + 3 H₂O", "free_energy_at_25_C_kJ_per_mol": {"ωB97M-V": 24.6, "PBE0-D3(BJ)": 18.4, "r²SCAN-D4": 8.5, "LC-ωPBE-D3(BJ)": 25.4, "ωB97M-V in C-PCM": 31.6}, "energy_without_thermal_terms_by_ωB97M-V_kJ_per_mol": -53.7, "centre": "Si2", "centre's_charge": 1.84, "centre's_neighbours": [{"atoms": "Si2–N5", "group": "NH(Si), which leaves", "length_ang": 1.742, "bond_order": 0.73, "charge": -1.19, "hydrogen_bonds_accepted": 0}, {"atoms": "Si2–N1", "group": "NH₂", "length_ang": 1.767, "bond_order": 0.71, "charge": -0.99, "hydrogen_bonds_accepted": 1, "angle_from_the_leaving_atom": 120}, {"atoms": "Si2–N3", "group": "NH₂", "length_ang": 1.767, "bond_order": 0.71, "charge": -0.99, "hydrogen_bonds_accepted": 1, "angle_from_the_leaving_atom": 120}, {"atoms": "Si2–F4", "group": "F", "length_ang": 1.727, "bond_order": 0.47, "charge": -0.67, "hydrogen_bonds_accepted": 0, "angle_from_the_leaving_atom": 93}, {"atoms": "Si2–F7", "group": "F", "length_ang": 1.792, "bond_order": 0.4, "charge": -0.62, "hydrogen_bonds_accepted": 1, "angle_from_the_leaving_atom": 89}]}, {"point": "saddle 8", "what": "Between the two ends of its descents, H16 moves from O8 to N5.", "unstable_mode_per_cm": "286i", "that_mode_mostly_changes": ["N5–H16", "O8–H16"], "free_energy_at_25_C_kJ_per_mol": {"ωB97M-V": 25.5, "PBE0-D3(BJ)": 21.3, "r²SCAN-D4": 9.4, "LC-ωPBE-D3(BJ)": 26.4, "ωB97M-V in C-PCM": 33.6}, "energy_without_thermal_terms_by_ωB97M-V_kJ_per_mol": -49.4, "centre": "Si2", "centre's_charge": 1.83, "centre's_neighbours": [{"atoms": "Si2–N5", "group": "NH(Si), which leaves", "length_ang": 1.808, "bond_order": 0.62, "charge": -1.11, "hydrogen_bonds_accepted": 1}, {"atoms": "Si2–N1", "group": "NH₂", "length_ang": 1.716, "bond_order": 0.82, "charge": -1.05, "hydrogen_bonds_accepted": 0, "angle_from_the_leaving_atom": 118}, {"atoms": "Si2–N3", "group": "NH₂", "length_ang": 1.765, "bond_order": 0.71, "charge": -0.99, "hydrogen_bonds_accepted": 1, "angle_from_the_leaving_atom": 118}, {"atoms": "Si2–F4", "group": "F", "length_ang": 1.736, "bond_order": 0.45, "charge": -0.65, "hydrogen_bonds_accepted": 0, "angle_from_the_leaving_atom": 88}, {"atoms": "Si2–F7", "group": "F", "length_ang": 1.758, "bond_order": 0.44, "charge": -0.64, "hydrogen_bonds_accepted": 1, "angle_from_the_leaving_atom": 89}], "other_changing_bonds": [{"atoms": "N5–H16", "length_ang": 1.45, "bond_order": 0.3}, {"atoms": "O8–H16", "length_ang": 1.114, "bond_order": 0.54}], "other_imaginary_modes_counted_as_real_per_cm": ["51i"]}, {"point": "intermediate 7", "what": "an adduct", "molecules": "Si₂H₉N₃F₂ + 4 H₂O", "free_energy_at_25_C_kJ_per_mol": {"ωB97M-V": -10.4, "PBE0-D3(BJ)": -5.0, "r²SCAN-D4": -12.1, "LC-ωPBE-D3(BJ)": -6.6, "ωB97M-V in C-PCM": -4.0}, "energy_without_thermal_terms_by_ωB97M-V_kJ_per_mol": -88.1, "centre": "Si2", "centre's_charge": 1.84, "centre's_neighbours": [{"atoms": "Si2–N5", "group": "NH₂(Si), which leaves", "length_ang": 1.874, "bond_order": 0.5, "charge": -0.96, "hydrogen_bonds_accepted": 0}, {"atoms": "Si2–N1", "group": "NH₂", "length_ang": 1.74, "bond_order": 0.77, "charge": -1.0, "hydrogen_bonds_accepted": 1, "angle_from_the_leaving_atom": 113}, {"atoms": "Si2–N3", "group": "NH₂", "length_ang": 1.708, "bond_order": 0.83, "charge": -1.03, "hydrogen_bonds_accepted": 0, "angle_from_the_leaving_atom": 115}, {"atoms": "Si2–F4", "group": "F", "length_ang": 1.712, "bond_order": 0.48, "charge": -0.66, "hydrogen_bonds_accepted": 0, "angle_from_the_leaving_atom": 88}, {"atoms": "Si2–F7", "group": "F", "length_ang": 1.743, "bond_order": 0.45, "charge": -0.63, "hydrogen_bonds_accepted": 1, "angle_from_the_leaving_atom": 87}]}, {"point": "saddle 9", "what": "Between the two ends of its descents, Si2–N5 breaks.", "unstable_mode_per_cm": "85i", "that_mode_mostly_changes": ["Si2–N5"], "free_energy_at_25_C_kJ_per_mol": {"ωB97M-V": -4.2, "PBE0-D3(BJ)": 3.9, "r²SCAN-D4": -4.0, "LC-ωPBE-D3(BJ)": 5.1, "ωB97M-V in C-PCM": 0.4}, "energy_without_thermal_terms_by_ωB97M-V_kJ_per_mol": -65.8, "centre": "Si2", "centre's_charge": 1.95, "centre's_neighbours": [{"atoms": "Si2–N5", "group": "NH₂(Si), which leaves", "length_ang": 3.02, "bond_order": 0.06, "charge": -1.03, "hydrogen_bonds_accepted": 0}, {"atoms": "Si2–N1", "group": "NH₂", "length_ang": 1.708, "bond_order": 0.8, "charge": -1.03, "hydrogen_bonds_accepted": 1, "angle_from_the_leaving_atom": 75}, {"atoms": "Si2–N3", "group": "NH₂", "length_ang": 1.678, "bond_order": 0.87, "charge": -1.05, "hydrogen_bonds_accepted": 0, "angle_from_the_leaving_atom": 79}, {"atoms": "Si2–F4", "group": "F", "length_ang": 1.618, "bond_order": 0.61, "charge": -0.58, "hydrogen_bonds_accepted": 0, "angle_from_the_leaving_atom": 76}, {"atoms": "Si2–F7", "group": "F", "length_ang": 1.622, "bond_order": 0.61, "charge": -0.59, "hydrogen_bonds_accepted": 0, "angle_from_the_leaving_atom": 176}]}, "the products' complex"]}, "net_reaction": {"about": "That bond's reaction with the neutral reagent, between separate molecules in the continuum with no explicit water, each at 1 mol/L but for water, which is pure. Against eight measured equilibria, ωB97M-V's net reactions are 28 kJ/mol (109%) too favourable for the four in which HF replaces a borate's OH, and 6 (47%) off on average for the rest. Against the NBS tables (Wagman et al., J. Phys. Chem. Ref. Data 11, Suppl. 2, 1982), ωB97M-V in SMD hydrates a lone HF 14 kJ/mol (43%) too weakly, and a water 4 kJ/mol (16%) too strongly, which by itself makes the side with HF too high.", "smiles": "F + N[Si](N)(F)N[SiH3] >> N[SiH3] + N[Si](N)(F)F", "free_energy_at_25_C_kJ_per_mol": {"ωB97M-V": -77.1, "PBE0-D3(BJ)": -72.6, "r²SCAN-D4": -81.5, "LC-ωPBE-D3(BJ)": -72.2, "CCSD(T)": -76.4, "ωB97M-V in C-PCM": -78.3}, "energy_without_thermal_terms_by_ωB97M-V_kJ_per_mol": -70.9}, "other_saddles_or_held_points": {"about": "These are the structures' own B3LYP-D4 energies, with no thermal terms, above the reactants' complex. None is on the paths above.", "list": [{"between": ["intermediate 3", "intermediate 1"], "is_a_saddle": true, "energy_kJ_per_mol": 17.2, "changing_bonds_ang": ["Si–O 2.13", "N–H 1.34", "O–H 1.18"]}]}, "starts_in_the_search": 9061, "series": ["Si–NHSiH₃, with NH₂ or F on the centre, in which what changes is the number of F groups on the centre", "Si(NH₂)₂F–NHSiH₃ with each etchant"], "structures_ang": {"the separate cluster": ["N 1.978 -0.869 -0.623", "Si 0.960 0.347 0.002", "N 0.680 -0.005 1.632", "F 1.819 1.703 -0.305", "N -0.572 0.676 -0.695", "Si -2.114 -0.007 -0.296", "H 1.685 -1.843 -0.571", "H 2.507 -0.700 -1.476", "H 1.382 -0.459 2.212", "H -0.009 0.494 2.191", "H -0.570 1.290 -1.511", "H -3.070 0.368 -1.366", "H -2.635 0.493 1.004", "H -2.042 -1.488 -0.196"], "the reactants' complex": ["N 1.497 -0.963 -0.672", "Si 0.082 -1.798 0.081", "N -0.957 -2.532 -1.010", "F 0.817 -2.978 0.901", "N -0.683 -0.641 1.031", "Si -2.364 -0.508 1.469", "F 0.413 0.872 -2.173", "O -1.985 -0.104 -2.594", "O 0.832 1.800 1.797", "O 0.171 2.880 -0.581", "O 3.014 0.245 1.394", "H 2.132 -0.519 0.037", "H 1.135 -0.190 -1.321", "H -0.787 -3.467 -1.375", "H -1.489 -1.943 -1.657", "H -0.111 0.145 1.377", "H -2.916 -1.844 1.797", "H -3.186 0.075 0.377", "H -2.447 0.381 2.652", "H 2.076 -1.596 -1.236", "H -1.090 0.303 -2.437", "H -2.561 0.302 -1.930", "H 0.604 2.284 0.957", "H 0.679 2.424 2.522", "H 0.764 3.576 -0.901", "H 0.276 2.122 -1.228", "H 2.309 0.903 1.618", "H 3.774 0.772 1.106"], "saddle 1": ["N -0.558 -0.587 1.637", "Si -0.061 -1.484 0.120", "N -1.368 -1.985 -0.803", "F 0.519 -2.821 0.830", "N 1.262 -0.743 -0.620", "Si 2.968 -1.063 -0.533", "F -0.914 0.954 -0.824", "O -2.795 1.120 0.936", "O 1.391 1.317 2.346", "O 0.788 2.701 0.081", "O -2.082 0.318 -3.068", "H -0.747 -1.231 2.416", "H -1.421 -0.020 1.502", "H -1.989 -2.722 -0.472", "H -1.817 -1.370 -1.479", "H 1.002 0.133 -1.078", "H 3.199 -2.525 -0.488", "H 3.600 -0.457 0.670", "H 3.605 -0.480 -1.738", "H 0.192 0.076 1.963", "H -3.566 0.612 0.644", "H -2.181 1.138 0.152", "H 1.243 1.880 1.543", "H 2.288 0.963 2.244", "H 0.329 3.539 0.243", "H 0.097 2.088 -0.294", "H -1.386 0.036 -3.679", "H -1.600 0.612 -2.252"], "intermediate 1": ["N -0.481 -0.586 2.271", "Si 1.209 -0.899 1.300", "N 1.671 0.750 1.609", "F 2.696 -1.233 0.528", "N 0.329 -1.410 -0.091", "Si 1.002 -1.979 -1.579", "F 1.539 -2.030 2.459", "O 0.356 2.302 -0.307", "O -2.072 1.405 0.808", "O -0.642 1.205 -2.609", "O -2.547 -0.317 -1.348", "H -1.040 -1.443 2.325", "H -1.080 0.135 1.824", "H -0.189 1.597 -1.823", "H 1.295 1.234 2.423", "H -0.685 -1.309 -0.102", "H -0.136 -2.321 -2.470", "H 1.830 -3.201 -1.412", "H 1.836 -0.967 -2.282", "H -0.323 -0.290 3.239", "H 0.719 3.200 -0.290", "H 2.662 0.965 1.518", "H -1.288 1.862 0.436", "H -2.352 0.800 0.084", "H 0.063 0.803 -3.138", "H -1.883 0.161 -1.904", "H -3.391 -0.203 -1.809", "H 0.901 1.768 0.341"], "saddle 2": ["N -1.140 0.880 -1.146", "Si -0.905 -0.115 0.517", "N -0.298 -0.472 2.160", "F -2.135 0.866 1.117", "N -1.893 -1.482 0.021", "Si -1.385 -2.905 -0.786", "F 0.532 -0.741 -0.171", "O 1.603 1.173 3.136", "O 1.973 2.348 -1.454", "O 0.390 1.856 0.737", "O 2.128 -0.259 -2.337", "H -0.404 0.707 -1.836", "H -2.023 0.596 -1.578", "H 0.934 1.791 1.552", "H -1.059 -0.506 2.841", "H -2.867 -1.461 0.320", "H -0.356 -3.685 -0.041", "H -0.801 -2.634 -2.130", "H -2.568 -3.788 -0.974", "H -1.186 1.892 -1.003", "H 1.243 1.662 3.891", "H 0.873 0.516 2.867", "H 2.101 1.452 -1.851", "H 2.867 2.677 -1.275", "H 1.024 2.039 0.001", "H 1.546 -0.575 -1.616", "H 1.642 -0.448 -3.154", "H 0.164 -1.382 2.192"], "intermediate 2": ["N -2.138 -0.442 0.692", "Si -0.233 0.023 0.513", "N -0.594 1.671 1.173", "F 1.335 0.544 0.019", "N 0.232 -0.801 2.019", "Si 0.759 -2.418 2.199", "F -0.037 -1.430 -0.367", "O -1.193 3.306 -0.861", "O 0.545 -0.285 -3.366", "O -0.850 0.660 -1.287", "O 2.831 -0.631 -1.890", "H -2.766 0.180 0.175", "H -2.430 -0.430 1.673", "H -0.928 1.644 -1.364", "H 0.237 2.074 1.610", "H 0.295 -0.219 2.851", "H 1.088 -2.648 3.634", "H 1.980 -2.765 1.415", "H -0.270 -3.428 1.818", "H -2.312 -1.390 0.346", "H -0.427 3.874 -1.035", "H -0.971 2.808 0.005", "H 0.702 0.378 -4.056", "H 1.430 -0.449 -2.954", "H -0.329 0.326 -2.071", "H 2.349 -0.277 -1.110", "H 3.015 -1.557 -1.674", "H -1.320 1.681 1.892"], "saddle 3": ["N -1.443 0.753 -1.261", "Si -1.034 -0.061 0.483", "N -0.727 -0.659 2.209", "F -2.309 0.910 1.083", "N 0.355 -0.986 -0.246", "Si 0.236 -2.663 -0.664", "F -2.140 -1.292 0.069", "O 1.028 0.901 3.081", "O 1.791 2.286 -1.032", "O 0.088 1.429 0.789", "O 1.524 0.080 -2.583", "H -0.754 1.442 -1.578", "H -1.492 0.038 -1.993", "H 0.562 1.384 1.704", "H -1.574 -0.628 2.781", "H 1.243 -0.773 0.214", "H -0.637 -2.853 -1.849", "H -0.271 -3.552 0.419", "H 1.599 -3.144 -1.016", "H -2.350 1.226 -1.245", "H 0.666 1.456 3.788", "H 0.191 0.105 2.797", "H 1.451 3.089 -1.457", "H 1.740 1.577 -1.723", "H 0.751 1.737 0.099", "H 1.039 -0.331 -1.813", "H 0.863 0.156 -3.288", "H -0.398 -1.625 2.234"], "intermediate 3": ["N 0.375 -2.069 -0.272", "Si -0.397 -0.448 -1.043", "N -1.283 1.021 -2.002", "F -1.573 -1.489 -1.757", "N 0.829 0.640 -0.345", "Si 2.372 1.003 -0.979", "F 0.592 -0.678 -2.430", "O -2.077 2.411 0.761", "O -0.479 -0.262 2.883", "O -1.445 -0.226 0.356", "O 1.907 -1.463 2.256", "H -0.342 -2.742 0.011", "H 0.954 -1.873 0.560", "H -2.260 -0.745 0.307", "H -2.115 0.719 -2.517", "H 0.645 0.995 0.590", "H 2.335 1.714 -2.289", "H 3.254 -0.183 -1.185", "H 3.073 1.899 -0.016", "H 0.976 -2.550 -0.947", "H -3.037 2.487 0.868", "H -0.650 1.452 -2.681", "H -0.855 -0.233 1.965", "H -0.407 0.665 3.155", "H -1.906 1.440 0.702", "H 1.084 -1.014 2.571", "H 2.006 -2.234 2.833", "H -1.578 1.761 -1.356"], "saddle 4": ["N -1.488 0.842 -1.160", "Si -0.894 -0.040 0.452", "N -0.451 -0.961 2.113", "F -2.146 0.729 1.303", "N 0.443 -1.016 -0.501", "Si 0.150 -2.708 -0.954", "F -1.976 -1.323 0.083", "O 0.512 2.154 3.354", "O 2.179 1.943 -0.982", "O 0.202 1.220 0.845", "O 0.890 0.343 -2.592", "H -0.799 0.763 -1.932", "H -2.375 0.460 -1.499", "H 0.386 1.840 2.420", "H -0.595 -0.335 2.911", "H 1.334 -0.942 0.003", "H -0.869 -2.759 -2.021", "H -0.242 -3.534 0.209", "H 1.432 -3.234 -1.490", "H -1.638 1.840 -0.990", "H -0.276 2.684 3.544", "H 0.523 -1.275 2.172", "H 2.048 2.863 -1.258", "H 1.765 1.381 -1.712", "H 0.918 1.459 0.215", "H 0.690 -0.429 -1.520", "H 1.319 -0.180 -3.285", "H -1.039 -1.785 2.273"], "intermediate 4": ["N 1.313 -1.468 -2.280", "Si 0.090 -0.732 -0.951", "N 1.503 0.398 -0.337", "F -1.126 -1.758 -1.545", "N -1.185 0.108 0.246", "Si -2.930 -0.283 0.022", "F -0.318 0.451 -2.096", "O 0.600 -0.767 2.863", "O -0.688 2.950 0.552", "O 0.588 -1.874 0.240", "O 1.030 1.708 2.013", "H 0.817 -2.116 -2.900", "H 1.733 -0.755 -2.885", "H 0.813 0.183 2.608", "H 2.366 -0.134 -0.187", "H 0.054 -2.681 0.254", "H -3.671 0.586 0.965", "H -3.146 -1.699 0.374", "H -3.318 0.033 -1.364", "H 2.081 -1.999 -1.859", "H 0.692 -1.264 2.024", "H 1.724 1.127 -1.022", "H -1.074 1.144 0.206", "H -0.219 3.331 -0.204", "H -0.922 -0.131 1.212", "H 0.042 2.562 1.156", "H 1.826 2.173 2.306", "H 1.325 0.907 0.587"], "saddle 5": ["N -1.420 0.777 -1.182", "Si -0.846 0.002 0.507", "N -0.457 -0.904 2.187", "F -2.121 0.805 1.287", "N 0.501 -1.136 -0.447", "Si 0.060 -2.802 -0.961", "F -1.925 -1.299 0.164", "O 0.559 1.965 3.268", "O 1.768 2.184 -0.855", "O 0.307 1.162 0.788", "O 1.140 0.543 -2.748", "H -0.759 0.654 -1.959", "H -2.321 0.401 -1.491", "H 0.457 1.714 2.296", "H -0.329 -0.198 2.921", "H 1.344 -1.151 0.139", "H -0.981 -2.712 -2.001", "H -0.361 -3.580 0.219", "H 1.283 -3.411 -1.539", "H -1.540 1.787 -1.069", "H -0.184 2.558 3.451", "H 0.396 -1.471 2.195", "H 1.451 3.084 -1.014", "H 1.466 1.245 -2.084", "H 1.002 1.668 -0.027", "H 0.812 -0.607 -1.288", "H 1.918 0.244 -3.240", "H -1.221 -1.519 2.484"], "intermediate 5": ["N -1.150 1.697 -0.780", "Si 0.454 0.696 -0.289", "N 2.111 -0.314 -0.056", "F 0.985 0.969 -1.907", "N -0.406 -0.976 -1.089", "Si -0.294 -1.278 -2.861", "F 1.239 2.133 0.160", "O 0.544 1.656 3.298", "O -2.706 0.045 1.360", "O -0.129 0.285 1.192", "O 0.603 -2.046 2.076", "H -1.090 2.637 -0.377", "H -2.002 1.275 -0.391", "H 0.301 1.154 2.449", "H 2.797 0.277 0.424", "H -2.908 -0.889 1.211", "H -1.043 -2.526 -3.142", "H -0.933 -0.151 -3.566", "H 1.125 -1.462 -3.216", "H -1.291 1.823 -1.787", "H 1.045 2.426 2.990", "H 2.554 -0.623 -0.926", "H -1.389 -0.962 -0.791", "H -1.690 0.102 1.335", "H -0.028 -1.779 -0.572", "H 0.292 -1.124 1.782", "H 1.034 -1.907 2.931", "H 1.975 -1.138 0.542"], "saddle 6": ["N -1.544 0.902 -0.778", "Si 0.046 0.199 0.053", "N 1.864 -0.375 0.325", "F -0.179 -1.204 -0.832", "N 0.967 0.832 -2.316", "Si 0.897 -0.441 -3.520", "F 0.594 1.772 0.204", "O 0.759 0.718 3.632", "O -3.001 0.599 1.906", "O -0.534 -0.159 1.510", "O -0.474 -2.683 2.273", "H -1.432 1.855 -1.137", "H -2.297 0.937 -0.073", "H 0.260 0.418 2.810", "H 2.291 0.142 1.101", "H -3.554 -0.195 1.922", "H 1.708 -1.581 -3.038", "H -0.519 -0.826 -3.705", "H 1.438 -0.015 -4.840", "H -1.889 0.324 -1.550", "H 0.681 1.683 3.629", "H 2.487 -0.263 -0.479", "H 1.914 1.175 -2.130", "H -2.053 0.260 1.822", "H 0.420 1.660 -2.565", "H -0.496 -1.719 1.981", "H -0.243 -2.649 3.213", "H 1.891 -1.367 0.580"], "the products' complex": ["N -2.364 0.437 -1.117", "Si -1.157 1.551 -0.585", "N -0.566 1.765 -2.467", "F -1.671 1.453 1.023", "N 1.038 0.083 2.214", "Si 2.721 -0.354 2.283", "F -1.428 3.175 -0.614", "O 1.468 -1.046 -1.613", "O -1.032 -2.123 -0.902", "O 0.404 1.102 -0.258", "O -0.781 -2.322 1.834", "H -1.528 -1.273 -0.998", "H -3.149 0.257 -0.493", "H 2.195 -1.391 -1.074", "H 0.239 2.398 -2.524", "H -0.120 -1.887 -1.187", "H 3.527 0.886 2.174", "H 3.129 -1.064 3.526", "H 3.001 -1.243 1.129", "H -2.673 0.412 -2.087", "H 1.176 -0.226 -1.146", "H -0.268 0.881 -2.891", "H 0.378 -0.708 2.200", "H -0.902 -2.269 0.852", "H 0.602 0.793 0.679", "H 0.723 0.755 2.917", "H -1.670 -2.202 2.199", "H -1.290 2.159 -3.076"], "saddle 7": ["N 0.569 -1.260 -1.100", "Si -0.709 -0.018 -1.168", "N -1.730 0.271 0.236", "F -1.819 -1.192 -1.771", "N -0.835 0.973 -2.592", "Si -0.022 2.451 -2.928", "F 0.465 1.147 -0.499", "O -1.547 -0.840 2.751", "O 1.038 -1.187 2.844", "O 0.904 -2.734 0.996", "O 2.046 0.957 1.653", "H 0.447 -1.972 -1.823", "H 1.505 -0.868 -1.214", "H -2.715 0.066 0.071", "H -1.659 1.220 0.603", "H -1.470 0.636 -3.313", "H 1.460 2.325 -2.974", "H -0.334 3.543 -1.966", "H -0.469 2.906 -4.273", "H 1.464 1.071 0.866", "H -1.594 -0.475 1.811", "H -1.957 -0.161 3.309", "H 0.053 -0.990 2.945", "H 1.030 -1.979 1.945", "H 0.739 -2.113 0.130", "H 1.736 -3.212 0.847", "H 1.967 1.785 2.151", "H 1.440 -0.350 2.463"], "intermediate 6": ["N 0.522 -1.261 -1.112", "Si -0.722 -0.008 -1.174", "N -1.737 0.312 0.236", "F -1.869 -1.153 -1.771", "N -0.858 1.005 -2.584", "Si -0.017 2.465 -2.924", "F 0.474 1.147 -0.507", "O -1.500 -0.868 2.665", "O 1.004 -1.138 2.857", "O 1.028 -2.865 1.014", "O 1.986 0.933 1.668", "H 0.385 -1.991 -1.811", "H 1.471 -0.901 -1.217", "H -2.727 0.138 0.063", "H -1.643 1.265 0.590", "H -1.508 0.684 -3.299", "H 1.461 2.309 -2.991", "H -0.291 3.561 -1.955", "H -0.471 2.938 -4.262", "H 1.423 1.056 0.866", "H -1.577 -0.459 1.733", "H -1.919 -0.234 3.266", "H -0.024 -0.982 2.876", "H 1.109 -1.886 2.142", "H 0.799 -2.264 0.222", "H 1.884 -3.266 0.801", "H 1.909 1.760 2.169", "H 1.409 -0.297 2.439"], "saddle 8": ["N -3.251 0.275 -0.370", "Si -1.544 0.410 -0.472", "N -0.643 0.396 -1.989", "F -1.624 2.144 -0.524", "N -0.598 0.551 1.062", "Si -0.853 1.947 2.107", "F -1.370 -1.337 -0.379", "O 1.942 0.378 0.766", "O 1.029 -2.589 -0.835", "O 2.020 -0.018 -1.777", "O 2.224 -2.094 1.566", "H -3.738 -0.614 -0.327", "H -3.871 1.076 -0.393", "H -0.817 -0.427 -2.567", "H -0.784 1.226 -2.565", "H 0.837 0.483 0.859", "H -0.333 1.569 3.447", "H -2.279 2.321 2.258", "H -0.075 3.107 1.619", "H 0.144 -2.193 -0.678", "H 2.106 0.288 -0.235", "H 2.150 -0.536 1.151", "H -0.684 -0.320 1.594", "H 1.509 -1.890 -1.320", "H 1.036 0.214 -1.907", "H 2.525 0.522 -2.403", "H 3.122 -2.458 1.589", "H 1.821 -2.429 0.722"], "intermediate 7": ["N -1.218 1.395 -0.811", "Si -1.379 -0.258 -0.292", "N -2.564 -1.453 -0.583", "F -2.151 0.229 1.156", "N 0.072 -0.833 0.746", "Si 0.052 -2.574 1.229", "F -0.482 -0.799 -1.685", "O 1.774 -0.091 -3.005", "O 2.592 0.213 -0.339", "O 1.065 2.426 0.446", "O 0.643 1.123 2.836", "H -1.912 2.053 -0.460", "H -1.055 1.559 -1.803", "H -3.410 -1.529 -0.028", "H -2.583 -2.016 -1.427", "H 0.127 -0.242 1.603", "H 0.036 -3.386 -0.001", "H -1.142 -2.792 2.066", "H 1.291 -2.808 2.002", "H 0.966 -0.622 0.252", "H 1.651 0.748 -3.475", "H 0.893 -0.304 -2.630", "H 2.432 0.151 -1.306", "H 2.211 1.082 -0.086", "H 1.167 3.372 0.264", "H 0.242 2.131 -0.041", "H 0.808 1.734 2.080", "H -0.127 1.492 3.293"], "saddle 9": ["N 2.290 -0.366 -0.534", "Si 1.363 0.726 -1.464", "N -0.041 1.313 -0.757", "F 1.211 0.261 -3.007", "N -0.301 -1.789 -1.299", "Si -1.391 -1.744 -2.643", "F 2.311 2.029 -1.650", "O -2.364 1.471 1.775", "O -1.326 -1.142 1.540", "O 0.133 2.161 2.718", "O 1.290 -0.262 2.101", "H 2.163 -1.359 -0.720", "H 3.288 -0.153 -0.479", "H -0.483 2.160 -1.109", "H -0.704 0.706 -0.286", "H 0.304 -2.610 -1.250", "H -1.989 -0.390 -2.734", "H -0.626 -2.048 -3.876", "H -2.520 -2.717 -2.566", "H 1.710 -0.297 1.199", "H -1.790 -0.278 1.598", "H -3.000 1.581 2.497", "H -0.703 -1.623 -0.368", "H -0.407 -0.926 1.806", "H 0.541 2.840 2.159", "H -1.504 1.802 2.137", "H 0.621 1.329 2.503", "H 1.922 -0.675 2.708"]}, "run_times": ["search by a learned potential (OrbMol-v2) plus a model of solvation (28 atoms): 880 s on 32 vCPUs (AMD EPYC).", "convergence of saddles, with the descents to their ends, by B3LYP-D4 in C-PCM water, in PySCF, 11 runs (28 atoms): 389 to 1,485 s each on 8 vCPUs (AMD EPYC, Intel Xeon).", "relaxation of the lowest candidates by B3LYP-D4 in C-PCM water, in PySCF, 10 runs (28 atoms): 55 to 550 s each on 8 vCPUs (AMD EPYC, Intel Xeon).", "vibrations by B3LYP-D4 in C-PCM water, in PySCF, 19 runs (14 to 28 atoms): 147 to 1,228 s each on 16 vCPUs (AMD EPYC, Intel Xeon).", "def2-TZVPD single points in PySCF, in four functionals in SMD water, and in ωB97M-V also in C-PCM and a vacuum, 24 runs (2 to 28 atoms): 11 to 1,373 s each on 4 vCPUs (AMD EPYC, Intel Xeon).", "search by a learned potential (OrbMol-v2) plus a model of solvation, 2 runs (14 atoms): 185 to 386 s each on 16 vCPUs (AMD EPYC).", "relaxation of the lowest candidates by B3LYP-D4 in C-PCM water, in PySCF, 5 runs (2 to 14 atoms): 12 to 169 s each on 4 vCPUs (AMD EPYC, Intel Xeon).", "vibrations by B3LYP-D4 in C-PCM water, in PySCF, 4 runs (2 to 14 atoms): 7 to 233 s each on 4 vCPUs (AMD EPYC).", "search by a learned potential (OrbMol-v2) plus a model of solvation, 3 runs (2 to 9 atoms): 11 to 204 s each on 4 vCPUs (AMD EPYC)."]}